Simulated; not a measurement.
{"material": "amorphous Sn₁O₁.₂₂N₀.₅₂ on GaP", "family": "amorphous insulators on silicon, germanium and other cubic channels", "design": {"channel": "GaP", "host": "Sn", "guest": null, "share": 0.3, "nitrogen": 0.3}, "method": "Our DFT code. PAW at 500 eV. The learned potential PET-MAD quenches ten periodic stacks of the insulator and the channel, which r²SCAN relaxes for up to about eight steps. They line up the two sides' potentials in r²SCAN. The insulator's edges are medians over six cells of the glass alone, which PET-MAD quenches and r²SCAN relaxes, from PBE0 with 1/ε∞ of exact exchange in a snapshot of their vibrations. The channel's are HSE06's, with spin–orbit shifts. VASP gives ε∞, the channel's lattice and those shifts.", "check_against_measurements": {"summary": "This method failed its check, against internal photoemission from one group on 12 channels and photoemission from seven groups on silicon. Between channels, a change in the insulator's conduction edge over the channel's valence edge was 0.68 eV off (root mean square), where 0.5 was allowed and predicting no change gives 0.70. A change of insulator was 0.69 eV off for electrons, against 0.64, and 0.87 for holes, against 0.92. Without silica, both were about twice as far off as predicting no change. Against internal photoemission, the conduction edges of insulators other than silica lay 0.5 eV too low on silicon, on average, and 0.5 eV too high on germanium. Barriers for holes were 0.7 eV too high on average, and Al₂O₃'s and HfO₂'s on silicon 0.9 to 2.3 eV too high. Nine of the alloy channels weren't compared, SiGe among them. The channel's gap, which the barrier for electrons subtracts, is unchecked, as are the density, the permittivity and the bonds.", "properties": {}}, "no_result": "Only 2 of the 6 cells of the glass could be calculated.", "run_times": ["r²SCAN and HSE06 on the channel's crystal in our DFT code (8 atoms): 15 s on 16 vCPUs (AMD EPYC).", "melt, quench and vibrations of the glass with PET-MAD, 6 runs (115 atoms): 2,406 to 3,350 s each on 4 vCPUs (AMD EPYC).", "r²SCAN relaxation of the glass in our DFT code, 6 runs (115 atoms): 223 to 1,378 s each on 16 vCPUs (AMD EPYC, Intel Xeon).", "levels of the glass in our DFT code, once with HSE06 and twice with dielectric-dependent PBE0, 2 runs (115 atoms): 633 to 771 s each on 16 vCPUs (Intel Xeon).", "melt and quench of the insulator on the channel with PET-MAD, 10 runs (230 atoms): 714 to 2,072 s each on 16 vCPUs (AMD EPYC, Intel Xeon).", "r²SCAN relaxation of the stack in our DFT code, 10 runs (230 atoms): 191 to 584 s each on 16 vCPUs (AMD EPYC, Intel Xeon)."]}